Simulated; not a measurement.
{"material": "HfO2 with Ti on 12.5% of the cation sites, as a (111) film at -2% biaxial strain", "series": ["HfO2 with n Ti on cation sites, in a cell of 32 formula units, as a (111) film at -2% strain: the number n changes", "Fluorite oxides with 4 Ti on cation sites, in a cell of 32 formula units, as a (111) film at -2% strain: the host changes", "HfO2 with 4 X on cation sites, in a cell of 32 formula units, as a (111) film at -2% strain: the element X changes", "HfO2 with 4 Ti on cation sites, in a cell of 32 formula units, as a (111) film: the strain changes"], "method": "Plane-wave PAW DFT in our DFT code, with static nuclei, in a neutral periodic cell of 32 formula units, Hf28Ti4O64. Structures were searched with the learned potential PET-MAD, which also proposed the steps, and relaxed on r²SCAN+rVV10's forces at the k-point (¼, ¼, ¼). Values in r²SCAN, PBEsol and LDA are each relaxed again in that functional, on its own lattice, and HSE06's are single points on the r²SCAN+rVV10 structures. Energies, gaps and charges are taken on four k-points that include Γ, after a search for lower electronic states, which also tries spin in the main method, and in the others if the gap is narrow. A gap is between the last filled and the first empty level there, a defect's included. The smooth cutoff is centred at 570 eV, or 510 eV in HSE06. The film is a bulk cell with no surfaces, whose plane is held at this strain from the same composition's stress-free polar phase (positive is tensile). It can stretch and shear out of that plane. The polar phase's long axis is a, its polar and spacer layers alternate along b, and its polar axis is c. Space groups are those of the pure oxides. The starting state was tested for a plateau by relaxing its atoms further, towards 0.001 eV/Å, and then its cell if they moved, and any fall of over 0.5 meV per formula unit was kept. The reversed states and any minimum on a route weren't tested so. The cations are in one fixed quasi-random arrangement. Coordinations are Hoppe's effective ones, with their weighted bond lengths. The dopants' and vacancies' sites aren't searched again in the reversed state, so it can differ in energy. Uniform reversal is a climbing elastic band on which the rows of anions along c are held in step, as is the ions' net shift along a and b. The atoms are otherwise free. A barrier is its top over the starting state. That top wasn't tested for a second unstable direction, so a lower way may lie beside it. The polarisation is half the charge that a reversal moves along c, by Berry phases. Those phases, and the images' and the reversed state's energies, are at (¼, ¼, ¼). The steepest slope is the field along c at which the band's own path would run downhill throughout. Nothing is relaxed in a field, so it only estimates the intrinsic coercive field. Real films switch by nuclei and moving walls, at lower fields. The free path holds no atoms, and its barrier depends on the cell's size. It was searched with PET-MAD, on which its way between the saddles rests. The other methods have only the saddle that is highest in the main one.", "known_errors": ["The checks against measurements give mean differences, for r²SCAN+rVV10 unless another method is named. Our marks were set beforehand. A value's is in brackets, and changes between compositions or stresses have to be within 50% of their size, with 80% going the right way.", "The polarisation by the tetragonal route, against spontaneous ones inferred from Y-doped HfO2 films: 12% off on 3 values (mark 20%). This met our marks.", "That polarisation, against √3 times the remanent one of (111) HfO2 films with Ce, Y or Zr: 2.1 times as large on 5 values (mark 20%); the changes are 46% off; 2 of 2 go the right way. This missed our marks. A remanent value counts only the part of a film that is polar and switches.", "The steepest slope of a uniform reversal's energy against its polarisation, on the route where it's least, against the coercive fields along c of (111) HfO2 films with Ce, Y or Zr: 7.7 times as large on 5 values (mark 50%). This missed our marks. Films switch by nuclei and moving walls.", "Barriers have no measured values. Other dopants weren't checked, nor the effects of vacancies or strain.", "VASP's r²SCAN+rVV10 differs by 4% on 22 barriers (of 74 meV per formula unit on average).", "In undoped crystals, on 24 barriers (of 106 meV per formula unit on average), the differences from the RPA are 5% for r²SCAN+rVV10, 7% for r²SCAN, 5% for PBEsol, 9% for LDA and 12% for HSE06.", "The free path is searched twice, the second time harder, and the lower sound one is kept. ", "Our DFT code warns that the Berry phases' mesh is coarse, but 2×2×4 k-points changed 15 polarisations by 0.3% at most.", "Another quasi-random arrangement of the dopants changed 48 uniform barriers by 11% on average, and 37 meV per formula unit at most."], "starting_state": {"r²SCAN+rVV10": {"a_b_c_A": [5.161, 4.941, 4.981], "angles_deg": [88.5, 88.7, 88.7], "volume_per_cation_site_A3": 31.73, "by_element": {"Ti": {"coordination": 6.4, "bond_A": 2.019, "bader_charge_e": 2.36}, "Hf": {"coordination": 6.8, "bond_A": 2.113, "bader_charge_e": 2.72}, "O": {"coordination": 3.4, "bond_A": 2.097, "bader_charge_e": -1.34}}, "mean_anion_shifts_from_fluorite_A": {"tetragonal_along_a": 0.351, "polar_along_c": 0.302, "antipolar_along_c": 0.3}, "mean_stress_in_the_plane_GPa": -8.8}, "gap_eV": {"r²SCAN+rVV10": 3.4, "HSE06": 4.69}}, "uniform_reversal": {"by the tetragonal structure": {"motion": "The threefold oxygens go back through their fluorite sites, and the same layers end polar.", "barrier_meV_per_formula_unit": {"r²SCAN+rVV10": 55.7, "r²SCAN": 43.7, "PBEsol": 50.7, "LDA": 58.5, "HSE06": 34.1}, "HSE06_along_the_band": {"about": "The r²SCAN+rVV10 top is image 3, where the start is 0. HSE06 was run on each inner image whose r²SCAN+rVV10 energy over the start is positive and exceeds 80% of HSE06's at that top, and its highest counts as its top. Its own path wasn't relaxed.", "energy_by_image_meV_per_formula_unit": {"2": 26.5, "3": 34.1, "4": 21.5, "8": 5.7, "9": 6.3}}, "polarisation_uC_per_cm2": {"r²SCAN+rVV10": 59.7, "r²SCAN": 56.8, "PBEsol": 60.0, "LDA": 62.9}, "steepest_slope_as_a_field_there_and_back_MV_per_cm": {"r²SCAN+rVV10": [11.8, 12.8], "r²SCAN": [8.7, 27.1], "PBEsol": [11.0, 12.6], "LDA": [14.3, 12.3]}, "reversed_state's_energy_meV_per_formula_unit": {"r²SCAN+rVV10": -2.4, "r²SCAN": -2.6, "PBEsol": -2.5, "LDA": -2.5}, "r²SCAN+rVV10": {"tetragonal_minimum": "a distorted one, in which only 21% of the Hf and Zr that could have eight bonds keep them", "polarisation_normal_to_the_film_uC_per_cm2": 35.6, "anions'_mean_travel_against_the_cations_A": 0.6, "effective_charge_of_an_anion_over_that_travel_e": -1.97, "images": {"charge_switched_uC_per_cm2": [0.0, 10.8, 23.5, 37.3, 50.3, 59.0, 63.1, 74.1, 86.9, 92.9, 101.9, 111.4, 119.4], "energy_meV_per_formula_unit": [0.0, 15.3, 43.4, 56.0, 43.4, 23.4, 14.4, 22.5, 31.7, 29.1, 20.1, 5.4, -2.4], "largest_force_left_eV_per_A": 0.04}}, "top": {"r²SCAN+rVV10": {"a_b_c_A": [5.243, 4.983, 5.019], "angles_deg": [87.6, 87.4, 87.3], "volume_per_cation_site_A3": 32.69, "by_element": {"Ti": {"coordination": 5.1, "bond_A": 1.949, "bader_charge_e": 2.35}, "Hf": {"coordination": 6.2, "bond_A": 2.101, "bader_charge_e": 2.73}, "O": {"coordination": 3.0, "bond_A": 2.079, "bader_charge_e": -1.34}}, "mean_anion_shifts_from_fluorite_A": {"tetragonal_along_a": 0.346, "polar_along_c": 0.114, "antipolar_along_c": 0.125}, "mean_stress_in_the_plane_GPa": -5.2}, "gap_eV": {"r²SCAN+rVV10": 3.56, "HSE06": 4.84}}}, "with the layers changing roles": {"motion": "The spacer layers turn polar as the polar ones turn into spacers. Halfway is the Pbcn structure, or the tetragonal one where the antipolar shift vanishes.", "barrier_meV_per_formula_unit": {"r²SCAN+rVV10": 58.6, "r²SCAN": 44.2, "PBEsol": 53.0, "LDA": 65.2, "HSE06": 31.4}, "HSE06_along_the_band": {"about": "The r²SCAN+rVV10 top is image 6, where the start is 0. HSE06 was run on each inner image whose r²SCAN+rVV10 energy over the start is positive and exceeds 80% of HSE06's at that top, and its highest counts as its top. Its own path wasn't relaxed.", "energy_by_image_meV_per_formula_unit": {"3": 16.2, "4": 22.8, "5": 28.9, "6": 29.8, "7": 24.8, "8": 21.7, "9": 22.0, "10": 20.7, "11": 22.9, "12": 26.4, "13": 30.6, "14": 31.4, "15": 27.8, "16": 18.2}}, "polarisation_uC_per_cm2": {"r²SCAN+rVV10": 60.3, "r²SCAN": 57.7, "PBEsol": 60.7, "LDA": 63.5}, "steepest_slope_as_a_field_there_and_back_MV_per_cm": {"r²SCAN+rVV10": [10.9, 11.4], "r²SCAN": [8.5, 9.5], "PBEsol": [10.3, 10.6], "LDA": [14.6, 12.7]}, "reversed_state's_energy_meV_per_formula_unit": {"r²SCAN+rVV10": -0.8, "r²SCAN": -1.0, "PBEsol": -0.9, "LDA": -0.6}, "antipolar_shift_near_halfway_A": {"r²SCAN+rVV10": 0.06, "r²SCAN": 0.11, "PBEsol": 0.09, "LDA": -0.02}, "r²SCAN+rVV10": {"polarisation_normal_to_the_film_uC_per_cm2": 36.0, "anions'_mean_travel_against_the_cations_A": 0.606, "effective_charge_of_an_anion_over_that_travel_e": -1.97, "images": {"charge_switched_uC_per_cm2": [0.0, 6.9, 13.8, 21.4, 29.1, 36.5, 43.7, 51.6, 57.6, 61.4, 61.9, 66.6, 72.4, 81.9, 85.7, 93.5, 100.8, 107.6, 114.3, 120.7], "energy_meV_per_formula_unit": [0.0, 7.5, 22.3, 34.5, 46.2, 55.9, 59.1, 55.9, 51.3, 47.8, 43.8, 45.1, 49.2, 52.8, 52.5, 46.6, 33.9, 18.7, 5.5, -0.8], "largest_force_left_eV_per_A": 0.08}}, "top": {"r²SCAN+rVV10": {"a_b_c_A": [5.304, 4.979, 5.038], "angles_deg": [87.5, 86.5, 86.7], "volume_per_cation_site_A3": 33.11, "by_element": {"Ti": {"coordination": 5.1, "bond_A": 1.951, "bader_charge_e": 2.35}, "Hf": {"coordination": 6.0, "bond_A": 2.094, "bader_charge_e": 2.73}, "O": {"coordination": 3.0, "bond_A": 2.074, "bader_charge_e": -1.34}}, "mean_anion_shifts_from_fluorite_A": {"tetragonal_along_a": 0.374, "polar_along_c": 0.084, "antipolar_along_c": 0.155}, "mean_stress_in_the_plane_GPa": -4.0}, "gap_eV": {"r²SCAN+rVV10": 3.65, "HSE06": 4.93}}}, "across the cation planes": {"motion": "The threefold oxygens go on through a plane of cations, by the Pbcm structure. That moves charge the opposite way to the other two routes.", "barrier_meV_per_formula_unit": {"r²SCAN+rVV10": 117.6, "r²SCAN": 129.8, "PBEsol": 119.2, "LDA": 116.1, "HSE06": 138.1}, "polarisation_uC_per_cm2": {"r²SCAN+rVV10": 66.6, "r²SCAN": 68.8, "PBEsol": 66.4, "LDA": 65.5}, "steepest_slope_as_a_field_there_and_back_MV_per_cm": {"r²SCAN+rVV10": [14.4, 14.0], "r²SCAN": [15.4, 14.8], "PBEsol": [15.2, 14.6], "LDA": [15.5, 15.0]}, "reversed_state's_energy_meV_per_formula_unit": {"r²SCAN+rVV10": -3.9, "r²SCAN": -4.8, "PBEsol": -3.7, "LDA": -3.1}, "r²SCAN+rVV10": {"polarisation_normal_to_the_film_uC_per_cm2": 39.7, "anions'_mean_travel_against_the_cations_A": 0.65, "effective_charge_of_an_anion_over_that_travel_e": -2.03, "images": {"charge_switched_uC_per_cm2": [0.0, 8.6, 19.8, 33.0, 48.5, 65.2, 83.4, 99.8, 113.3, 124.5, 133.2], "energy_meV_per_formula_unit": [0.0, 9.5, 38.5, 74.2, 104.8, 117.8, 102.3, 68.7, 32.9, 4.9, -3.9], "largest_force_left_eV_per_A": 0.03}}, "top": {"r²SCAN+rVV10": {"a_b_c_A": [5.175, 4.912, 4.929], "angles_deg": [89.5, 89.1, 88.8], "volume_per_cation_site_A3": 31.31, "by_element": {"Ti": {"coordination": 5.5, "bond_A": 1.964, "bader_charge_e": 2.34}, "Hf": {"coordination": 6.3, "bond_A": 2.107, "bader_charge_e": 2.72}, "O": {"coordination": 3.1, "bond_A": 2.074, "bader_charge_e": -1.33}}, "mean_anion_shifts_from_fluorite_A": {"tetragonal_along_a": 0.365, "polar_along_c": 0.614, "antipolar_along_c": 0.614}, "mean_stress_in_the_plane_GPa": -6.0}, "gap_eV": {"r²SCAN+rVV10": 3.5, "HSE06": 4.73}}}}, "easiest_uniform_route": {"r²SCAN+rVV10": "by the tetragonal structure", "r²SCAN": "by the tetragonal structure or with the layers changing roles (within 2 meV)", "PBEsol": "by the tetragonal structure", "LDA": "by the tetragonal structure", "HSE06": "with the layers changing roles"}, "lowest_free_path_found": {"search": "PET-MAD relaxed 14 paths, towards 3 reversed states. The one that was kept, by its r²SCAN+rVV10 top, began as the route across the cation planes, taken by single rows of oxygen. It has 7 high summits in PET-MAD, of which r²SCAN+rVV10 refined 1.", "barrier_meV_per_formula_unit": {"r²SCAN+rVV10": 21.1, "r²SCAN": 22.9, "PBEsol": 20.4, "LDA": 20.7, "HSE06": 22.9}, "PET-MAD": {"deepest_well_on_the_way_under_both_polar_states_meV_per_formula_unit": 13}, "r²SCAN+rVV10": {"barrier_eV_per_cell": 0.68, "barrier_over_the_lowest_uniform_one": 0.38, "rows_of_oxygen_at_the_top": {"under a fifth of the way": 7, "on their way": 1, "over four fifths of the way": 0}}, "top": {"r²SCAN+rVV10": {"a_b_c_A": [5.149, 4.948, 4.999], "angles_deg": [88.3, 88.6, 88.8], "volume_per_cation_site_A3": 31.81, "by_element": {"Ti": {"coordination": 6.3, "bond_A": 2.018, "bader_charge_e": 2.35}, "Hf": {"coordination": 6.7, "bond_A": 2.113, "bader_charge_e": 2.72}, "O": {"coordination": 3.3, "bond_A": 2.095, "bader_charge_e": -1.34}}, "mean_anion_shifts_from_fluorite_A": {"tetragonal_along_a": 0.348, "polar_along_c": 0.359, "antipolar_along_c": 0.36}, "mean_stress_in_the_plane_GPa": -6.9}, "gap_eV": {"r²SCAN+rVV10": 3.41, "HSE06": 4.69}}}, "changes": {"from": "HfO2 with Ti on 12.5% of the cation sites, as a (111) film at 0% biaxial strain", "the barrier to uniform reversal by the tetragonal structure, in meV per formula unit": {"r²SCAN+rVV10": -9.9, "r²SCAN": -11.1, "PBEsol": -11.6, "LDA": -13.7, "HSE06": -16.3, "methods_agree_on_the_sign": "yes"}, "the barrier to uniform reversal with the layers changing roles, in meV per formula unit": "Not compared, as the two cases' bands pass by different structures halfway.", "the barrier to uniform reversal across the cation planes, in meV per formula unit": {"r²SCAN+rVV10": -19.6, "r²SCAN": -20.8, "PBEsol": -17.5, "LDA": -18.2, "HSE06": -22.3, "methods_agree_on_the_sign": "yes"}, "the barrier on the lowest free path found, in meV per formula unit": {"r²SCAN+rVV10": -27.0, "r²SCAN": -3.1, "PBEsol": -25.6, "LDA": -29.0, "methods_agree_on_the_sign": "no", "note": "In the other case the free path's top may not be its true saddle, and HSE06's point may lie under its own top. The two paths lead to different reversed states, by different routes, which the methods can rank differently."}, "the polarisation that reverses by the tetragonal structure, in μC/cm²": {"r²SCAN+rVV10": 5.2, "r²SCAN": 5.9, "PBEsol": 4.9, "LDA": 4.3, "methods_agree_on_the_sign": "yes"}, "the polarisation that reverses across the cation planes, in μC/cm²": {"r²SCAN+rVV10": -3.1, "r²SCAN": -3.9, "PBEsol": -2.7, "LDA": -2.1, "methods_agree_on_the_sign": "yes"}}, "r²SCAN+rVV10_structure_at_the_top_by_the_tetragonal_structure": {"cell_A": [[10.483, 0.204, 0.201], [0.267, 9.96, 0.201], [0.267, 0.204, 10.033]], "fractional_positions": {"Ti": "0.0176 0.9884 0.0096; 0.2483 0.5197 0.2754; 0.5154 0.4970 0.5115; 0.4854 0.7438 0.7490", "Hf": "0.0103 0.0002 0.5075; 0.9892 0.2276 0.2500; 0.9835 0.2390 0.7580; 0.0074 0.4882 0.0138; 0.0063 0.4925 0.5077; 0.9893 0.7360 0.2587; 0.9909 0.7429 0.7609; 0.2565 0.0129 0.2707; 0.2419 0.0072 0.7657; 0.2601 0.2613 0.0357; 0.2588 0.2533 0.5196; 0.2428 0.5059 0.7694; 0.2559 0.7484 0.0214; 0.2572 0.7489 0.5188; 0.4963 0.9950 0.0071; 0.5085 0.9985 0.5108; 0.4975 0.2544 0.2605; 0.4823 0.2443 0.7563; 0.5022 0.5095 0.0014; 0.4899 0.7451 0.2577; 0.7393 0.0074 0.2598; 0.7376 0.0125 0.7669; 0.7552 0.2570 0.0123; 0.7621 0.2465 0.5126; 0.7400 0.5093 0.2584; 0.7427 0.5147 0.7598; 0.7641 0.7559 0.0184; 0.7677 0.7495 0.5189", "O": "0.1502 0.1187 0.1347; 0.1095 0.1383 0.3869; 0.1421 0.1347 0.6373; 0.0849 0.1173 0.8870; 0.0943 0.3682 0.1552; 0.1788 0.4045 0.4114; 0.0857 0.3883 0.6633; 0.1622 0.3840 0.9113; 0.1510 0.6176 0.1475; 0.1027 0.6364 0.3932; 0.1467 0.6352 0.6448; 0.0978 0.6318 0.8966; 0.0887 0.8719 0.1456; 0.1679 0.8932 0.4072; 0.0887 0.8888 0.6597; 0.1656 0.8866 0.9088; 0.4027 0.1336 0.1346; 0.3580 0.1319 0.3835; 0.3923 0.1156 0.6346; 0.3401 0.1236 0.8879; 0.3372 0.3788 0.1761; 0.4303 0.3706 0.4246; 0.3308 0.3579 0.6665; 0.4121 0.3642 0.9129; 0.3970 0.6267 0.1360; 0.3455 0.6260 0.3796; 0.4052 0.6144 0.6317; 0.3472 0.6187 0.8878; 0.3428 0.8755 0.1473; 0.4125 0.8700 0.4046; 0.3373 0.8564 0.6608; 0.4170 0.8562 0.8990; 0.6480 0.1460 0.1410; 0.6049 0.1339 0.3879; 0.6397 0.1340 0.6350; 0.5902 0.1352 0.8872; 0.5912 0.4007 0.1545; 0.6703 0.3884 0.4057; 0.5829 0.3939 0.6531; 0.6600 0.3977 0.9045; 0.6434 0.6444 0.1355; 0.5946 0.6254 0.3875; 0.6460 0.6379 0.6337; 0.5918 0.6448 0.8760; 0.5843 0.9025 0.1690; 0.6670 0.8899 0.4173; 0.5782 0.8854 0.6714; 0.6667 0.8997 0.9223; 0.9010 0.0975 0.1302; 0.8552 0.1097 0.3865; 0.8930 0.1130 0.6377; 0.8368 0.1311 0.8805; 0.8414 0.3564 0.1600; 0.9271 0.3476 0.4101; 0.8341 0.3633 0.6553; 0.9116 0.3657 0.9062; 0.8971 0.6102 0.1373; 0.8508 0.6111 0.3879; 0.9007 0.6166 0.6376; 0.8469 0.6266 0.8847; 0.8312 0.8476 0.1765; 0.9247 0.8526 0.4175; 0.8333 0.8587 0.6704; 0.9220 0.8702 0.9199"}}, "run_times": ["tighter r²SCAN+rVV10 relaxations of the phases in our DFT code, 6 runs (96 atoms): 78 to 277 s each on 8 vCPUs (AMD EPYC 9755, Intel Xeon).", "one route's r²SCAN+rVV10 relaxations and elastic bands in our DFT code, with starts and steps from PET-MAD, 3 runs (96 atoms): 962 to 2,257 s each on 4 vCPUs (AMD EPYC).", "one route's r²SCAN+rVV10 relaxations and elastic bands in our DFT code, with starts and steps from PET-MAD (96 atoms): 371 s on 16 vCPUs (AMD EPYC).", "a search for paths with PET-MAD, and its r²SCAN+rVV10 saddles in our DFT code (96 atoms): 1,212 s on 8 vCPUs (AMD EPYC).", "a search for paths with PET-MAD, and its r²SCAN+rVV10 saddles in our DFT code (96 atoms): 1,763 s on 16 vCPUs (Intel Xeon 6975P-C).", "r²SCAN+rVV10 single points in our DFT code, with a search for lower electronic states and Bader charges (96 atoms): 2,711 s on 8 vCPUs (AMD EPYC 9755).", "the phases, bands and saddle relaxed again in r²SCAN, in our DFT code, with steps from PET-MAD (96 atoms): 3,244 s on 8 vCPUs (AMD EPYC 9755).", "tighter r²SCAN relaxations of the phases in our DFT code (96 atoms): 421 s on 8 vCPUs (AMD EPYC 9755).", "r²SCAN single points in our DFT code, with a search for lower electronic states (96 atoms): 1,143 s on 8 vCPUs (AMD EPYC 9755).", "the phases, bands and saddle relaxed again in PBEsol, in our DFT code, with steps from PET-MAD (96 atoms): 2,465 s on 8 vCPUs (AMD EPYC 9755).", "tighter PBEsol relaxations of the phases in our DFT code (96 atoms): 311 s on 8 vCPUs (AMD EPYC 9755).", "PBEsol single points in our DFT code, with a search for lower electronic states (96 atoms): 215 s on 8 vCPUs (AMD EPYC 9755).", "the phases, bands and saddle relaxed again in LDA, in our DFT code, with steps from PET-MAD (96 atoms): 2,766 s on 8 vCPUs (AMD EPYC 9755).", "tighter LDA relaxations of the phases in our DFT code (96 atoms): 193 s on 8 vCPUs (AMD EPYC 9755).", "LDA single points in our DFT code, with a search for lower electronic states (96 atoms): 197 s on 8 vCPUs (AMD EPYC 9755).", "HSE06 single points in our DFT code, with a search for lower electronic states, 3 runs (96 atoms): 44 to 119 s each on one H100.", "r²SCAN+rVV10 single points in our DFT code, with a search for lower electronic states and Berry phases (96 atoms): 1,872 s on 8 vCPUs (AMD EPYC).", "r²SCAN single points in our DFT code, with a search for lower electronic states and Berry phases (96 atoms): 3,333 s on 8 vCPUs (AMD EPYC 9755).", "PBEsol single points in our DFT code, with a search for lower electronic states and Berry phases (96 atoms): 1,075 s on 8 vCPUs (AMD EPYC 9755).", "LDA single points in our DFT code, with a search for lower electronic states and Berry phases (96 atoms): 747 s on 8 vCPUs (AMD EPYC 9755)."]}